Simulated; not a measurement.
{"formula": "Y3ScO6", "space_group": "R-3", "property": "point defect", "of": {"defect": "Cl on O's site", "site": ["O", "18f", 0.0274, 0.2092, 0.4033]}, "method": {"name": "HSE06 supercell at one k-point, with the atoms relaxed from where r²SCAN left them after a search in PBEsol, and corrected for its size, with r²SCAN's changes of energy in a larger supercell of 180 atoms", "program": "VASP 6.6.1, with our DFT code for the band gap and the permittivities, and pydefect 0.10.1 for the correction", "known_error": "Twenty donors' levels were 0.13 eV from measured ones on average, but the eight deeper than 0.1 eV were 0.3 off and the worst 1.2; those tests had no larger supercell and no relaxation in the hybrid."}, "notes": ["VASP then relaxed the perfect cell and four of the defect's structures in HSE06, on the same lattice. The perfect cell's atoms moved by up to 0.01 Å, which gained 0.01 eV, and the defect's structures were given the same moves beforehand. The valence-band top is the perfect cell's highest level, moved by r²SCAN's step from its k-point to the true top. The gap of 6.19 eV is HSE06's by our DFT code on r²SCAN's structure, less the 0.03 eV by which relaxing narrowed it at the cell's k-point.", "Only the nearest neighbours are listed, so longer bonds may be left out. An element's sites are numbered in the order in which the structure lists them.", "The remaining notes are on the crystal's structure and ground state.", "The gap in r²SCAN is typically 20 to 30% too narrow, by our tests."], "caution": "Some of these results are doubtful; see the notes after them.", "values": {"host_band_gap_eV": 6.19, "stable_charges": [1, 0, -1], "transition_levels": [{"charges": "+1/0", "above_valence_band_eV": 5.37, "below_conduction_band_eV": 0.82}, {"charges": "0/-1", "above_valence_band_eV": 5.71, "below_conduction_band_eV": 0.48}], "capture_of_a_carrier": {"charge_before": 0, "captures": "hole", "zero_phonon_line_eV": 5.37, "relaxation_energy_eV": 1.35, "mean_phonon_energy_meV": 51, "huang_rhys_factor": 26.4, "classical_barrier_to_nonradiative_capture_eV": 2.98, "emission_peak_if_radiative_eV": 4.01, "emission_width_at_300_K_eV": 0.71}}, "structure": {"cell": {"a": 9.444, "c": 10.956}, "sites": [["Y", "18f", 0.0412, 0.267, 0.2058], ["Sc", "3a", 0, 0, 0], ["Sc", "3b", 0, 0, 0.5], ["O", "18f", 0.0278, 0.1856, 0.8797], ["O", "18f", 0.0274, 0.2092, 0.4033]], "relaxed_in": "r²SCAN", "starting_structure": "a calculated one from the Materials Cloud three-dimensional crystals database, as copied in the data set Massive Atomic Diversity"}, "ground_state": {"method": "r²SCAN", "program": "our DFT code", "energy_above_hull_meV_per_atom": 0, "magnetic_order": "none"}, "notes_on_the_results": {"notes": ["Charges from +1 to −1 were calculated, in a supercell of 80 atoms whose images lie 11.0 Å apart. There, at one mean-value k-point, away from Γ, VASP relaxed 38 defect structures with PBEsol, and then, with r²SCAN, the best at each charge that the defect held. A relaxation stops, often at its first step in the second functional, once it is predicted to gain under 4 meV more in the first or 8 meV in the second, and that gain is counted. One that runs out of steps may have up to 50 meV left. The size correction (after Kumagai and Oba) uses a static permittivity of 12.2 to 13.6 by axis. Each of two sites of O had its own search through the charges. The numbers here are for the site O2, on which the defect costs least in r²SCAN, to within 0.05 eV, at a charge of 0.", "With r²SCAN, VASP also relaxed the states that are stable or nearly so in a larger supercell, of 180 atoms whose images lie 14.5 Å apart, and corrected them likewise. That changed their energies by −0.04 eV at +1, −0.04 eV at 0 and +0.12 eV at −1. HSE06 wasn't run in that cell, and its energies at those charges are given the same changes.", "As the Fermi level rises through the gap, the defect's charge goes from +1 to 0, then −1. (+1/0) lies 5.37 eV above the valence-band top and 0.82 eV below the conduction-band bottom. (0/−1) lies 5.71 eV above the valence-band top and 0.48 eV below the conduction-band bottom.", "Counting from the valence-band top, the study from r²SCAN's energies, in HSE06's gap of 6.22 eV on r²SCAN's structure, has (+1/0) at 5.02 eV; (0/−1) unsettled at 5.95 eV. That study's energy at a charge of 0 isn't plain r²SCAN's, whose self-interaction tends to spread a carrier. The trapped electron's energy is taken from its orbital, as calculated in the same structure without that carrier.", "At a charge of +1, it has 1 Sc at 2.51 Å, 3 Y at 2.57 to 2.81 Å and 4 O at 2.91 to 3.05 Å, where O had 1 Sc at 2.14 Å, 3 Y at 2.22 to 2.34 Å and 3 O at 2.81 to 3.23 Å, and lies 0.5 Å off the site. At a charge of 0, with one unpaired electron and 45% of the atoms' spin on one Sc, it has 1 Sc at 2.55 Å, 3 Y at 2.58 to 2.79 Å and 5 O at 2.89 to 3.10 Å, where O had 1 Sc at 2.14 Å, 3 Y at 2.22 to 2.34 Å and 5 O at 2.81 to 3.27 Å, and lies 0.5 Å off the site. At a charge of −1, it has 1 Sc at 2.59 Å, 3 Y at 2.60 to 2.79 Å and 6 O at 2.87 to 3.13 Å, where O had 1 Sc at 2.14 Å, 3 Y at 2.22 to 2.34 Å and 5 O at 2.81 to 3.27 Å, and lies 0.5 Å off the site.", "The defect's own relaxation in HSE06 gained 0.00 eV at +1, 0.03 eV at 0 and 0.01 eV at −1. With self-interaction taken out, the study in r²SCAN traps an electron 1.20 eV from the conduction-band bottom, at a charge of 0. Methods can differ by half an eV or more on such a carrier, even on one structure.", "At a charge of 0 the defect can capture a hole from the valence-band top, which frees 5.37 eV. The atoms then move, by 3.0 amu^½ Å in mass-weighted distance, and give 1.35 eV to phonons, so the emission peaks at 4.01 eV. Of that relaxation, 0.29 eV is the correction for the cell's size, mostly for the ions' polarisation beyond it. The motion and its forces are only those within the cell. By the forces that set off that motion, the phonons' mean energy is 51 meV, and so the Huang–Rhys factor is 26. That makes the band 0.62 eV wide at half its height in the cold, and 0.71 eV at 300 K. The two states' parabolas cross 3.0 eV up, which is the classical barrier to capture without light. Any error in HSE06's gap passes into these energies. Stiff modes rule the phonons' mean energy, so the Huang–Rhys factor is a lower bound. In our one test, HSE06 put the emission of C in GaN 0.6 eV too low.", "The levels on the other site are only for information, and are from r²SCAN's energies in the first supercell, counted from HSE06's valence-band top. On O1 it costs 0.97 eV more in mid-gap, and has (+1/0) at 5.38 eV; (0/−1) at 5.53 eV; (−1/−2) at 5.86 eV; (−2/−3) at 5.87 eV.", "In the study in r²SCAN, the last electron at a charge of −1 is bound hardly more deeply, if at all, than one that traps itself in the perfect crystal, which gains 0.56 eV with its self-interaction avoided. So it may belong or pass to the host, and that charge may not be stable. HSE06 often makes so wide a gap too narrow, by a few tenths of an eV or, in the widest, by over 2 eV, so levels may lie further from one edge or both than is given, and one just inside the true gap may be missed."]}, "run_times": {"this_property": ["Our DFT code, r²SCAN single point (20 atoms, 54 k-points): 10 s on 4 vCPUs (Intel Xeon 6975P-C).", "Our DFT code, HSE06 single point with band energies (20 atoms, 3×3×3 k-mesh, bands at 6 k-points): 87 s on 16 vCPUs (AMD EPYC).", "Our DFT code, r²SCAN single point with band energies (20 atoms, 81 k-points, bands at 4 k-points): 8 s on 4 vCPUs (AMD EPYC 9R45).", "Our DFT code, r²SCAN DFPT Γ-point phonons, permittivity and Born charges with their ground state (20 atoms, 54 k-points, further k-points of its own for the field's response): 1.7 min on 16 vCPUs (Intel Xeon).", "pydefect, finite-size charge corrections, 53 runs: 1 to 7 s each on 4 vCPUs, summing to 2.2 min.", "Its runs, timed or not, include those on the perfect crystal, and the semilocal search for the defect's structures."]}}